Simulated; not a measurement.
{"material": "amorphous Hf₀.₈Ba₀.₂O₁.₈ on 4H-SiC", "family": "amorphous insulators on GaN and silicon carbide", "design": {"channel": "4H-SiC", "host": "Hf", "guest": "Ba", "share": 0.2, "nitrogen": 0}, "what": "one periodic stack of amorphous Hf₀.₈Ba₀.₂O₁.₈ and 4H-SiC(0001), with two interfaces", "formula": "Ba7Hf28C120H24O75Si120", "method": "Quenched from the melt with the learned potential PET-MAD, and partly relaxed in r²SCAN with the channel's inner planes held. The barriers use this stack's line-up, HSE06 edges for the channel, and dielectric-dependent PBE0 edges for the vibrating glass. The channel is two mirrored halves, whose backs are capped with hydrogen and face each other across a gap.", "check_against_measurements": {"summary": "Barriers for holes were compared with 18 photoemission values from three groups, mostly of simple oxides on GaN. A change of insulator within one group's values was 0.63 eV off, against 1.03 eV for predicting no change, but among the metal oxides alone it was hardly better than predicting no change. Barriers for electrons failed the same check (1.6 eV off, no better than no change), and oxynitrides, the interface's own dipole and the other properties are unchecked.", "properties": {"barrier for holes": {"bar": "missed, with an error in a change of 0.63 eV, where 0.5 was allowed and predicting no change gives 1.03", "least_change_taken_as_resolved": "0.65 eV"}}, "failed": {"barrier for electrons": "an error in a change of 1.63 eV, against a bar of 0.50 and 1.60 for predicting no change"}}, "known_limit": "Against 12 measured cases on GaN and SiC, ten of this method's conduction edges were within about 0.8 eV, as often high as low. MgO's was about 3 eV too low, and that of an oxide of Al and Ti 1.5 eV too high. So a change in the barrier for electrons between insulators was no better than predicting none.", "caveats": ["By our own rule, a cell is partly crystallised if its cations' strongest Bragg peak is over half a perfect crystal's. Glassy ones have 0.15 to 0.4 of it, and some lie between.", "The hybrid's gaps of these glasses can miss those of real films by about 2 eV either way. Silica's is 9.9 eV against a measured 8.9 (Afanas'ev and Stesmans, 2000), and MgO's barriers on GaN are 2.3 eV for holes and 0.1 for electrons, against a measured 1.2 and 2.8 (Supardan and colleagues, 2019)."], "against_photoemission": "This very pair wasn't compared. In the check's HfO₂ on 4H-SiC, the insulator's conduction edge over the channel's valence edge is 0.23 eV above one group's measured value, and the barrier for holes is 0.57 eV above one group's measured value. This design may miss by another amount.", "quench_ps": 13.8, "partly_crystallised": false, "strongest_bragg_peak_of_the_cations": 0.237, "barriers_ev": {"electrons": 0.86, "holes": 2.161}, "r2scan_gap_at_one_k_point_ev": 1.535, "largest_force_left_ev_angstrom": 0.087, "structure_from_learned_potential": {"lattice_angstrom": [[9.228, 5.328, 0.0], [-9.228, 5.328, 0.0], [0.0, 0.0, 45.218]], "sites_fractional": [["Si", 0.0002, 0.502, 0.6073], ["Si", 0.165, 0.8362, 0.6066], ["Si", 0.9991, 0.0027, 0.6062], ["Si", 0.1699, 0.3367, 0.609], ["Si", 0.3292, 0.6694, 0.6049], ["Si", 0.3312, 0.1669, 0.6055], ["Si", 0.4969, 0.503, 0.6056], ["Si", 0.6621, 0.8313, 0.6061], ["Si", 0.5019, 0.0006, 0.6058], ["Si", 0.6649, 0.3362, 0.6058], ["Si", 0.8348, 0.668, 0.6065], ["Si", 0.8331, 0.1661, 0.6071], ["C", 0.163, 0.6691, 0.5923], ["C", 0.3335, 0.0001, 0.5926], ["C", 0.1663, 0.1692, 0.5925], ["C", 0.332, 0.5027, 0.5922], ["C", 0.4987, 0.8341, 0.5916], ["C", 0.4976, 0.3355, 0.5923], ["C", 0.6672, 0.6672, 0.5927], ["C", 0.8303, 0.9989, 0.5927], ["C", 0.6675, 0.1695, 0.5926], ["C", 0.8334, 0.5009, 0.5926], ["C", 0.999, 0.8349, 0.5924], ["C", 0.0006, 0.3346, 0.5941], ["Si", 0.1656, 0.667, 0.5505], ["Si", 0.3331, 0.9996, 0.5505], ["Si", 0.1665, 0.1675, 0.5507], ["Si", 0.3327, 0.4999, 0.5505], ["Si", 0.4999, 0.8336, 0.5501], ["Si", 0.4993, 0.3337, 0.5504], ["Si", 0.667, 0.6669, 0.5505], ["Si", 0.8327, 0.9998, 0.5507], ["Si", 0.6672, 0.1673, 0.5506], ["Si", 0.8336, 0.5001, 0.5506], ["Si", 0.9998, 0.8335, 0.5505], ["Si", 0.0002, 0.3335, 0.5514], ["C", 0.1667, 0.5, 0.5366], ["C", 0.3333, 0.8333, 0.5366], ["C", 0.1667, 1.0, 0.5366], ["C", 0.3333, 0.3333, 0.5366], ["C", 0.5, 0.6667, 0.5366], ["C", 0.5, 0.1667, 0.5366], ["C", 0.6667, 0.5, 0.5366], ["C", 0.8333, 0.8333, 0.5366], ["C", 0.6667, 1.0, 0.5366], ["C", 0.8333, 0.3333, 0.5366], ["C", 0.0, 0.6667, 0.5366], ["C", 0.0, 0.1667, 0.5366], ["Si", 0.1667, 0.5, 0.4947], ["Si", 0.3333, 0.8333, 0.4947], ["Si", 0.1667, 1.0, 0.4947], ["Si", 0.3333, 0.3333, 0.4947], ["Si", 0.5, 0.6667, 0.4947], ["Si", 0.5, 0.1667, 0.4947], ["Si", 0.6667, 0.5, 0.4947], ["Si", 0.8333, 0.8333, 0.4947], ["Si", 0.6667, 1.0, 0.4947], ["Si", 0.8333, 0.3333, 0.4947], ["Si", 0.0, 0.6667, 0.4947], ["Si", 0.0, 0.1667, 0.4947], ["C", 0.1667, 0.6667, 0.4807], ["C", 0.3333, 0.0, 0.4807], ["C", 0.1667, 0.1667, 0.4807], ["C", 0.3333, 0.5, 0.4807], ["C", 0.5, 0.8333, 0.4807], ["C", 0.5, 0.3333, 0.4807], ["C", 0.6667, 0.6667, 0.4807], ["C", 0.8333, 0.0, 0.4807], ["C", 0.6667, 0.1667, 0.4807], ["C", 0.8333, 0.5, 0.4807], ["C", 0.0, 0.8333, 0.4807], ["C", 0.0, 0.3333, 0.4807], ["Si", 0.1667, 0.6667, 0.439], ["Si", 0.3333, 0.0, 0.439], ["Si", 0.1667, 0.1667, 0.439], ["Si", 0.3333, 0.5, 0.439], ["Si", 0.5, 0.8333, 0.439], ["Si", 0.5, 0.3333, 0.439], ["Si", 0.6667, 0.6667, 0.439], ["Si", 0.8333, 0.0, 0.439], ["Si", 0.6667, 0.1667, 0.439], ["Si", 0.8333, 0.5, 0.439], ["Si", 0.0, 0.8333, 0.439], ["Si", 0.0, 0.3333, 0.439], ["C", 1.0, 0.5, 0.4252], ["C", 0.1667, 0.8333, 0.4252], ["C", 0.0, 0.0, 0.4252], ["C", 0.1667, 0.3333, 0.4252], ["C", 0.3333, 0.6667, 0.4252], ["C", 0.3333, 0.1667, 0.4252], ["C", 0.5, 0.5, 0.4252], ["C", 0.6667, 0.8333, 0.4252], ["C", 0.5, 1.0, 0.4252], ["C", 0.6667, 0.3333, 0.4252], ["C", 0.8333, 0.6667, 0.4252], ["C", 0.8333, 0.1667, 0.4252], ["Si", 1.0, 0.5, 0.3833], ["Si", 0.1667, 0.8333, 0.3833], ["Si", 0.0, 0.0, 0.3833], ["Si", 0.1667, 0.3333, 0.3833], ["Si", 0.3333, 0.6667, 0.3833], ["Si", 0.3333, 0.1667, 0.3833], ["Si", 0.5, 0.5, 0.3833], ["Si", 0.6667, 0.8333, 0.3833], ["Si", 0.5, 1.0, 0.3833], ["Si", 0.6667, 0.3333, 0.3833], ["Si", 0.8333, 0.6667, 0.3833], ["Si", 0.8333, 0.1667, 0.3833], ["C", 0.1667, 0.6667, 0.3694], ["C", 0.3333, 0.0, 0.3694], ["C", 0.1667, 0.1667, 0.3694], ["C", 0.3333, 0.5, 0.3694], ["C", 0.5, 0.8333, 0.3694], ["C", 0.5, 0.3333, 0.3694], ["C", 0.6667, 0.6667, 0.3694], ["C", 0.8333, 0.0, 0.3694], ["C", 0.6667, 0.1667, 0.3694], ["C", 0.8333, 0.5, 0.3694], ["C", 0.0, 0.8333, 0.3694], ["C", 0.0, 0.3333, 0.3694], ["H", 0.1667, 0.6667, 0.3457], ["H", 0.3333, 0.0, 0.3457], ["H", 0.1667, 0.1667, 0.3457], ["H", 0.3333, 0.5, 0.3457], ["H", 0.5, 0.8333, 0.3457], ["H", 0.5, 0.3333, 0.3457], ["H", 0.6667, 0.6667, 0.3457], ["H", 0.8333, 0.0, 0.3457], ["H", 0.6667, 0.1667, 0.3457], ["H", 0.8333, 0.5, 0.3457], ["H", 0.0, 0.8333, 0.3457], ["H", 0.0, 0.3333, 0.3457], ["Si", 0.0033, 0.5078, 0.9991], ["Si", 0.172, 0.8421, 0.9961], ["Si", 0.9979, 0.0081, 0.9991], ["Si", 0.1659, 0.3338, 0.9978], ["Si", 0.3349, 0.666, 0.9969], ["Si", 0.3334, 0.1723, 0.0007], ["Si", 0.5081, 0.5046, 0.9992], ["Si", 0.6667, 0.8411, 0.9998], ["Si", 0.4959, 0.0012, 0.0003], ["Si", 0.6639, 0.3332, 0.0014], ["Si", 0.8334, 0.6694, 0.0089], ["Si", 0.833, 0.1702, 0.9997], ["C", 0.1697, 0.6737, 0.0118], ["C", 0.3314, 0.0032, 0.0137], ["C", 0.1646, 0.1693, 0.0139], ["C", 0.3351, 0.4998, 0.0121], ["C", 0.4979, 0.8338, 0.0135], ["C", 0.5007, 0.3368, 0.0147], ["C", 0.6688, 0.6742, 0.0146], ["C", 0.8331, 0.0049, 0.0142], ["C", 0.666, 0.1668, 0.0143], ["C", 0.8343, 0.5024, 0.0147], ["C", 0.0024, 0.8388, 0.0118], ["C", 0.0008, 0.3381, 0.0126], ["Si", 0.1682, 0.6685, 0.0545], ["Si", 0.3329, 0.9999, 0.0554], ["Si", 0.1662, 0.1678, 0.0554], ["Si", 0.333, 0.4994, 0.0546], ["Si", 0.4992, 0.8332, 0.0552], ["Si", 0.4993, 0.3335, 0.0559], ["Si", 0.6658, 0.6679, 0.0567], ["Si", 0.8333, 0.0015, 0.0557], ["Si", 0.6663, 0.1659, 0.0558], ["Si", 0.8337, 0.4996, 0.0567], ["Si", 0.0019, 0.8354, 0.0558], ["Si", 0.0007, 0.3342, 0.055], ["C", 0.1667, 0.5, 0.0695], ["C", 0.3333, 0.8333, 0.0695], ["C", 0.1667, 1.0, 0.0695], ["C", 0.3333, 0.3333, 0.0695], ["C", 0.5, 0.6667, 0.0695], ["C", 0.5, 0.1667, 0.0695], ["C", 0.6667, 0.5, 0.0695], ["C", 0.8333, 0.8333, 0.0695], ["C", 0.6667, 1.0, 0.0695], ["C", 0.8333, 0.3333, 0.0695], ["C", 0.0, 0.6667, 0.0695], ["C", 0.0, 0.1667, 0.0695], ["Si", 0.1667, 0.5, 0.1114], ["Si", 0.3333, 0.8333, 0.1114], ["Si", 0.1667, 1.0, 0.1114], ["Si", 0.3333, 0.3333, 0.1114], ["Si", 0.5, 0.6667, 0.1114], ["Si", 0.5, 0.1667, 0.1114], ["Si", 0.6667, 0.5, 0.1114], ["Si", 0.8333, 0.8333, 0.1114], ["Si", 0.6667, 1.0, 0.1114], ["Si", 0.8333, 0.3333, 0.1114], ["Si", 0.0, 0.6667, 0.1114], ["Si", 0.0, 0.1667, 0.1114], ["C", 0.1667, 0.6667, 0.1253], ["C", 0.3333, 0.0, 0.1253], ["C", 0.1667, 0.1667, 0.1253], ["C", 0.3333, 0.5, 0.1253], ["C", 0.5, 0.8333, 0.1253], ["C", 0.5, 0.3333, 0.1253], ["C", 0.6667, 0.6667, 0.1253], ["C", 0.8333, 0.0, 0.1253], ["C", 0.6667, 0.1667, 0.1253], ["C", 0.8333, 0.5, 0.1253], ["C", 0.0, 0.8333, 0.1253], ["C", 0.0, 0.3333, 0.1253], ["Si", 0.1667, 0.6667, 0.1671], ["Si", 0.3333, 0.0, 0.1671], ["Si", 0.1667, 0.1667, 0.1671], ["Si", 0.3333, 0.5, 0.1671], ["Si", 0.5, 0.8333, 0.1671], ["Si", 0.5, 0.3333, 0.1671], ["Si", 0.6667, 0.6667, 0.1671], ["Si", 0.8333, 0.0, 0.1671], ["Si", 0.6667, 0.1667, 0.1671], ["Si", 0.8333, 0.5, 0.1671], ["Si", 0.0, 0.8333, 0.1671], ["Si", 0.0, 0.3333, 0.1671], ["C", 1.0, 0.5, 0.1808], ["C", 0.1667, 0.8333, 0.1808], ["C", 0.0, 0.0, 0.1808], ["C", 0.1667, 0.3333, 0.1808], ["C", 0.3333, 0.6667, 0.1808], ["C", 0.3333, 0.1667, 0.1808], ["C", 0.5, 0.5, 0.1808], ["C", 0.6667, 0.8333, 0.1808], ["C", 0.5, 1.0, 0.1808], ["C", 0.6667, 0.3333, 0.1808], ["C", 0.8333, 0.6667, 0.1808], ["C", 0.8333, 0.1667, 0.1808], ["Si", 1.0, 0.5, 0.2227], ["Si", 0.1667, 0.8333, 0.2227], ["Si", 0.0, 0.0, 0.2227], ["Si", 0.1667, 0.3333, 0.2227], ["Si", 0.3333, 0.6667, 0.2227], ["Si", 0.3333, 0.1667, 0.2227], ["Si", 0.5, 0.5, 0.2227], ["Si", 0.6667, 0.8333, 0.2227], ["Si", 0.5, 1.0, 0.2227], ["Si", 0.6667, 0.3333, 0.2227], ["Si", 0.8333, 0.6667, 0.2227], ["Si", 0.8333, 0.1667, 0.2227], ["C", 0.1667, 0.6667, 0.2367], ["C", 0.3333, 0.0, 0.2367], ["C", 0.1667, 0.1667, 0.2367], ["C", 0.3333, 0.5, 0.2367], ["C", 0.5, 0.8333, 0.2367], ["C", 0.5, 0.3333, 0.2367], ["C", 0.6667, 0.6667, 0.2367], ["C", 0.8333, 0.0, 0.2367], ["C", 0.6667, 0.1667, 0.2367], ["C", 0.8333, 0.5, 0.2367], ["C", 0.0, 0.8333, 0.2367], ["C", 0.0, 0.3333, 0.2367], ["H", 0.1667, 0.6667, 0.2603], ["H", 0.3333, 0.0, 0.2603], ["H", 0.1667, 0.1667, 0.2603], ["H", 0.3333, 0.5, 0.2603], ["H", 0.5, 0.8333, 0.2603], ["H", 0.5, 0.3333, 0.2603], ["H", 0.6667, 0.6667, 0.2603], ["H", 0.8333, 0.0, 0.2603], ["H", 0.6667, 0.1667, 0.2603], ["H", 0.8333, 0.5, 0.2603], ["H", 0.0, 0.8333, 0.2603], ["H", 0.0, 0.3333, 0.2603], ["O", 0.864, 0.0716, 0.8496], ["O", 0.8382, 0.3161, 0.7388], ["Hf", 0.4052, 0.836, 0.7955], ["Hf", 0.6543, 0.5114, 0.671], ["O", 0.7791, 0.89, 0.7576], ["Hf", 0.7812, 0.6764, 0.8468], ["O", 0.1512, 0.3165, 0.9612], ["Hf", 0.1736, 0.148, 0.8012], ["O", 0.9714, 0.379, 0.8175], ["O", 0.9665, 0.6743, 0.8285], ["O", 0.1023, 0.994, 0.7648], ["Hf", 0.9971, 0.7956, 0.7883], ["O", 0.1318, 0.3956, 0.7472], ["O", 0.8272, 0.1498, 0.6434], ["O", 0.6276, 0.7367, 0.8553], ["O", 0.5702, 0.0072, 0.8534], ["O", 0.3226, 0.6746, 0.6409], ["O", 0.6681, 0.3582, 0.8006], ["O", 0.641, 0.8207, 0.6426], ["Hf", 0.5928, 0.7656, 0.7319], ["O", 0.6003, 0.6324, 0.6974], ["O", 0.4305, 0.2481, 0.9089], ["O", 0.789, 0.4855, 0.912], ["O", 0.0973, 0.2306, 0.8885], ["O", 0.8317, 0.1697, 0.9623], ["Ba", 0.3366, 0.3391, 0.7268], ["O", 0.144, 0.5205, 0.8594], ["Hf", 0.5017, 0.1579, 0.6698], ["Hf", 0.6209, 0.3215, 0.8871], ["Hf", 0.048, 0.0467, 0.8644], ["O", 0.503, 0.2045, 0.8516], ["O", 0.3298, 0.178, 0.9652], ["O", 0.8379, 0.6577, 0.6434], ["Ba", 0.3794, 0.5223, 0.8353], ["O", 0.9913, 0.5123, 0.9633], ["O", 0.1, 0.116, 0.7047], ["O", 0.3015, 0.7828, 0.8371], ["Hf", 0.1569, 0.0256, 0.6714], ["Hf", 0.2187, 0.6066, 0.7438], ["O", 0.0828, 0.6178, 0.712], ["O", 0.1833, 0.3455, 0.6445], ["O", 0.6375, 0.4961, 0.865], ["Hf", 0.9535, 0.3164, 0.7743], ["O", 0.3698, 0.3173, 0.789], ["Hf", 0.6738, 0.9219, 0.8726], ["Ba", 0.8416, 0.7666, 0.9318], ["O", 0.9748, 0.3381, 0.9115], ["O", 0.5907, 0.8466, 0.8047], ["Hf", 0.0055, 0.1664, 0.9304], ["O", 0.5162, 0.0071, 0.6422], ["Hf", 0.1061, 0.6035, 0.8193], ["Hf", 0.8265, 0.3586, 0.9371], ["Hf", 0.5906, 0.4778, 0.7817], ["O", 0.0028, 0.1584, 0.7823], ["Hf", 0.8008, 0.9772, 0.7983], ["Hf", 0.9873, 0.3134, 0.8629], ["Hf", 0.6612, 0.2044, 0.8245], ["O", 0.5139, 0.826, 0.6941], ["Hf", 0.0164, 0.6714, 0.672], ["O", 0.1539, 0.84, 0.6438], ["Ba", 0.1996, 0.6768, 0.9188], ["O", 0.9867, 0.0136, 0.9634], ["O", 0.139, 0.2451, 0.835], ["O", 0.4608, 0.0423, 0.8035], ["O", 0.6713, 0.8543, 0.9639], ["O", 0.0127, 0.8419, 0.6941], ["O", 0.5016, 0.5183, 0.6427], ["O", 0.6559, 0.4341, 0.7451], ["O", 0.7358, 0.6578, 0.8028], ["O", 0.1831, 0.7979, 0.7881], ["O", 0.3328, 0.6546, 0.9615], ["Ba", 0.5607, 0.1429, 0.7458], ["O", 0.6779, 0.3378, 0.9666], ["O", 0.6501, 0.3414, 0.6421], ["O", 0.3041, 0.9388, 0.8951], ["O", 0.7532, 0.1397, 0.7905], ["O", 0.2052, 0.0362, 0.8392], ["O", 0.0106, 0.5427, 0.7708], ["O", 0.8132, 0.0123, 0.911], ["O", 0.9015, 0.8382, 0.8755], ["O", 0.7944, 0.9457, 0.7041], ["O", 0.8283, 0.529, 0.6926], ["O", 0.4892, 0.9991, 0.9643], ["O", 0.9547, 0.9305, 0.8157], ["Hf", 0.2879, 0.0596, 0.9286], ["Hf", 0.6877, 0.9888, 0.672], ["O", 0.9066, 0.7263, 0.7482], ["O", 0.3316, 0.1541, 0.642], ["O", 0.1058, 0.0376, 0.9122], ["O", 0.6597, 0.1775, 0.9158], ["O", 0.0062, 0.5181, 0.6439], ["Hf", 0.632, 0.9904, 0.9367], ["Ba", 0.384, 0.4618, 0.9262], ["Ba", 0.0145, 0.3232, 0.685], ["O", 0.2675, 0.6049, 0.7922], ["O", 0.7863, 0.3024, 0.8617], ["O", 0.5482, 0.5266, 0.9647], ["O", 0.0078, 0.0072, 0.642], ["O", 0.6491, 0.1323, 0.6928], ["Hf", 0.9577, 0.9348, 0.7278], ["O", 0.5236, 0.3329, 0.6918], ["O", 0.5273, 0.8415, 0.9065], ["O", 0.1748, 0.8626, 0.9597], ["Hf", 0.4356, 0.6434, 0.6707], ["Hf", 0.3619, 0.9866, 0.8529], ["Hf", 0.8688, 0.5202, 0.736], ["O", 0.4271, 0.8016, 0.7502], ["O", 0.3078, 0.5586, 0.706], ["O", 0.3305, 0.0477, 0.6952], ["O", 0.5161, 0.5918, 0.757]]}, "structure_after_r2scan": {"lattice_angstrom": [[9.228, 5.328, 0.0], [-9.228, 5.328, 0.0], [0.0, 0.0, 45.218]], "sites_fractional": [["Si", 0.0002, 0.498, 0.6068], ["Si", 0.1651, 0.8327, 0.6064], ["Si", 0.9999, 0.0001, 0.6063], ["Si", 0.1706, 0.3341, 0.6086], ["Si", 0.3302, 0.6666, 0.605], ["Si", 0.3314, 0.1636, 0.6055], ["Si", 0.4978, 0.4999, 0.6054], ["Si", 0.6624, 0.8283, 0.6059], ["Si", 0.502, 0.9973, 0.6056], ["Si", 0.6651, 0.3325, 0.6055], ["Si", 0.8354, 0.6647, 0.6065], ["Si", 0.8329, 0.1625, 0.6072], ["C", 0.1639, 0.6661, 0.5923], ["C", 0.3335, 0.9973, 0.5925], ["C", 0.1668, 0.1666, 0.5925], ["C", 0.3329, 0.5005, 0.5921], ["C", 0.4989, 0.8313, 0.5915], ["C", 0.4977, 0.3323, 0.5923], ["C", 0.668, 0.6646, 0.5927], ["C", 0.831, 0.9962, 0.5927], ["C", 0.6678, 0.1666, 0.5925], ["C", 0.8335, 0.498, 0.5925], ["C", 0.9993, 0.8324, 0.5925], ["C", 0.0005, 0.3312, 0.5939], ["Si", 0.1659, 0.6666, 0.5505], ["Si", 0.333, 0.999, 0.5505], ["Si", 0.1667, 0.1671, 0.5508], ["Si", 0.333, 0.4996, 0.5505], ["Si", 0.4999, 0.8331, 0.5502], ["Si", 0.4991, 0.3331, 0.5504], ["Si", 0.6672, 0.6665, 0.5505], ["Si", 0.8328, 0.9992, 0.5507], ["Si", 0.6673, 0.1668, 0.5506], ["Si", 0.8335, 0.4995, 0.5506], ["Si", 0.9997, 0.833, 0.5506], ["Si", 0.0001, 0.3328, 0.5513], ["C", 0.1667, 0.5, 0.5366], ["C", 0.3333, 0.8333, 0.5366], ["C", 0.1667, 1.0, 0.5366], ["C", 0.3333, 0.3333, 0.5366], ["C", 0.5, 0.6667, 0.5366], ["C", 0.5, 0.1667, 0.5366], ["C", 0.6667, 0.5, 0.5366], ["C", 0.8333, 0.8333, 0.5366], ["C", 0.6667, 1.0, 0.5366], ["C", 0.8333, 0.3333, 0.5366], ["C", 0.0, 0.6667, 0.5366], ["C", 0.0, 0.1667, 0.5366], ["Si", 0.1667, 0.5, 0.4947], ["Si", 0.3333, 0.8333, 0.4947], ["Si", 0.1667, 1.0, 0.4947], ["Si", 0.3333, 0.3333, 0.4947], ["Si", 0.5, 0.6667, 0.4947], ["Si", 0.5, 0.1667, 0.4947], ["Si", 0.6667, 0.5, 0.4947], ["Si", 0.8333, 0.8333, 0.4947], ["Si", 0.6667, 1.0, 0.4947], ["Si", 0.8333, 0.3333, 0.4947], ["Si", 0.0, 0.6667, 0.4947], ["Si", 0.0, 0.1667, 0.4947], ["C", 0.1667, 0.6667, 0.4807], ["C", 0.3333, 0.0, 0.4807], ["C", 0.1667, 0.1667, 0.4807], ["C", 0.3333, 0.5, 0.4807], ["C", 0.5, 0.8333, 0.4807], ["C", 0.5, 0.3333, 0.4807], ["C", 0.6667, 0.6667, 0.4807], ["C", 0.8333, 0.0, 0.4807], ["C", 0.6667, 0.1667, 0.4807], ["C", 0.8333, 0.5, 0.4807], ["C", 0.0, 0.8333, 0.4807], ["C", 0.0, 0.3333, 0.4807], ["Si", 0.1667, 0.6667, 0.439], ["Si", 0.3333, 0.0, 0.439], ["Si", 0.1667, 0.1667, 0.439], ["Si", 0.3333, 0.5, 0.439], ["Si", 0.5, 0.8333, 0.439], ["Si", 0.5, 0.3333, 0.439], ["Si", 0.6667, 0.6667, 0.439], ["Si", 0.8333, 0.0, 0.439], ["Si", 0.6667, 0.1667, 0.439], ["Si", 0.8333, 0.5, 0.439], ["Si", 0.0, 0.8333, 0.439], ["Si", 0.0, 0.3333, 0.439], ["C", 1.0, 0.5, 0.4252], ["C", 0.1667, 0.8333, 0.4252], ["C", 0.0, 0.0, 0.4252], ["C", 0.1667, 0.3333, 0.4252], ["C", 0.3333, 0.6667, 0.4252], ["C", 0.3333, 0.1667, 0.4252], ["C", 0.5, 0.5, 0.4252], ["C", 0.6667, 0.8333, 0.4252], ["C", 0.5, 1.0, 0.4252], ["C", 0.6667, 0.3333, 0.4252], ["C", 0.8333, 0.6667, 0.4252], ["C", 0.8333, 0.1667, 0.4252], ["Si", 1.0, 0.5, 0.3833], ["Si", 0.1667, 0.8333, 0.3833], ["Si", 0.0, 0.0, 0.3833], ["Si", 0.1667, 0.3333, 0.3833], ["Si", 0.3333, 0.6667, 0.3833], ["Si", 0.3333, 0.1667, 0.3833], ["Si", 0.5, 0.5, 0.3833], ["Si", 0.6667, 0.8333, 0.3833], ["Si", 0.5, 1.0, 0.3833], ["Si", 0.6667, 0.3333, 0.3833], ["Si", 0.8333, 0.6667, 0.3833], ["Si", 0.8333, 0.1667, 0.3833], ["C", 0.1667, 0.6667, 0.3694], ["C", 0.3333, 0.0, 0.3694], ["C", 0.1667, 0.1667, 0.3694], ["C", 0.3333, 0.5, 0.3694], ["C", 0.5, 0.8333, 0.3694], ["C", 0.5, 0.3333, 0.3694], ["C", 0.6667, 0.6667, 0.3694], ["C", 0.8333, 0.0, 0.3694], ["C", 0.6667, 0.1667, 0.3694], ["C", 0.8333, 0.5, 0.3694], ["C", 0.0, 0.8333, 0.3694], ["C", 0.0, 0.3333, 0.3694], ["H", 0.1667, 0.6667, 0.3457], ["H", 0.3333, 0.0, 0.3457], ["H", 0.1667, 0.1667, 0.3457], ["H", 0.3333, 0.5, 0.3457], ["H", 0.5, 0.8333, 0.3457], ["H", 0.5, 0.3333, 0.3457], ["H", 0.6667, 0.6667, 0.3457], ["H", 0.8333, 0.0, 0.3457], ["H", 0.6667, 0.1667, 0.3457], ["H", 0.8333, 0.5, 0.3457], ["H", 0.0, 0.8333, 0.3457], ["H", 0.0, 0.3333, 0.3457], ["Si", 0.0028, 0.5046, 0.999], ["Si", 0.1712, 0.8379, 0.9964], ["Si", 0.9981, 0.0047, 0.9994], ["Si", 0.1659, 0.3312, 0.9978], ["Si", 0.3349, 0.6636, 0.9969], ["Si", 0.3333, 0.1697, 0.0001], ["Si", 0.509, 0.5029, 0.9994], ["Si", 0.6673, 0.8385, 0.0002], ["Si", 0.4961, 0.9989, 0.9998], ["Si", 0.6638, 0.3306, 0.0009], ["Si", 0.8327, 0.6665, 0.009], ["Si", 0.833, 0.1669, 0.9998], ["C", 0.1693, 0.6704, 0.0119], ["C", 0.3318, 0.0013, 0.0134], ["C", 0.1654, 0.1671, 0.0138], ["C", 0.3353, 0.4978, 0.012], ["C", 0.498, 0.8322, 0.0133], ["C", 0.5007, 0.3341, 0.0144], ["C", 0.6686, 0.6721, 0.0149], ["C", 0.8336, 0.0026, 0.0144], ["C", 0.6658, 0.1645, 0.0139], ["C", 0.8338, 0.4997, 0.0145], ["C", 0.002, 0.8357, 0.012], ["C", 0.0008, 0.3357, 0.0125], ["Si", 0.1682, 0.6679, 0.0544], ["Si", 0.3331, 0.9996, 0.0551], ["Si", 0.1663, 0.1675, 0.0553], ["Si", 0.3331, 0.4988, 0.0544], ["Si", 0.4992, 0.833, 0.055], ["Si", 0.4992, 0.3328, 0.0556], ["Si", 0.6659, 0.6676, 0.0568], ["Si", 0.8333, 0.0012, 0.0557], ["Si", 0.666, 0.1653, 0.0555], ["Si", 0.8334, 0.4991, 0.0566], ["Si", 0.0014, 0.8345, 0.056], ["Si", 0.0008, 0.3338, 0.0549], ["C", 0.1667, 0.5, 0.0695], ["C", 0.3333, 0.8333, 0.0695], ["C", 0.1667, 1.0, 0.0695], ["C", 0.3333, 0.3333, 0.0695], ["C", 0.5, 0.6667, 0.0695], ["C", 0.5, 0.1667, 0.0695], ["C", 0.6667, 0.5, 0.0695], ["C", 0.8333, 0.8333, 0.0695], ["C", 0.6667, 1.0, 0.0695], ["C", 0.8333, 0.3333, 0.0695], ["C", 0.0, 0.6667, 0.0695], ["C", 0.0, 0.1667, 0.0695], ["Si", 0.1667, 0.5, 0.1114], ["Si", 0.3333, 0.8333, 0.1114], ["Si", 0.1667, 1.0, 0.1114], ["Si", 0.3333, 0.3333, 0.1114], ["Si", 0.5, 0.6667, 0.1114], ["Si", 0.5, 0.1667, 0.1114], ["Si", 0.6667, 0.5, 0.1114], ["Si", 0.8333, 0.8333, 0.1114], ["Si", 0.6667, 1.0, 0.1114], ["Si", 0.8333, 0.3333, 0.1114], ["Si", 0.0, 0.6667, 0.1114], ["Si", 0.0, 0.1667, 0.1114], ["C", 0.1667, 0.6667, 0.1253], ["C", 0.3333, 0.0, 0.1253], ["C", 0.1667, 0.1667, 0.1253], ["C", 0.3333, 0.5, 0.1253], ["C", 0.5, 0.8333, 0.1253], ["C", 0.5, 0.3333, 0.1253], ["C", 0.6667, 0.6667, 0.1253], ["C", 0.8333, 0.0, 0.1253], ["C", 0.6667, 0.1667, 0.1253], ["C", 0.8333, 0.5, 0.1253], ["C", 0.0, 0.8333, 0.1253], ["C", 0.0, 0.3333, 0.1253], ["Si", 0.1667, 0.6667, 0.1671], ["Si", 0.3333, 0.0, 0.1671], ["Si", 0.1667, 0.1667, 0.1671], ["Si", 0.3333, 0.5, 0.1671], ["Si", 0.5, 0.8333, 0.1671], ["Si", 0.5, 0.3333, 0.1671], ["Si", 0.6667, 0.6667, 0.1671], ["Si", 0.8333, 0.0, 0.1671], ["Si", 0.6667, 0.1667, 0.1671], ["Si", 0.8333, 0.5, 0.1671], ["Si", 0.0, 0.8333, 0.1671], ["Si", 0.0, 0.3333, 0.1671], ["C", 1.0, 0.5, 0.1808], ["C", 0.1667, 0.8333, 0.1808], ["C", 0.0, 0.0, 0.1808], ["C", 0.1667, 0.3333, 0.1808], ["C", 0.3333, 0.6667, 0.1808], ["C", 0.3333, 0.1667, 0.1808], ["C", 0.5, 0.5, 0.1808], ["C", 0.6667, 0.8333, 0.1808], ["C", 0.5, 1.0, 0.1808], ["C", 0.6667, 0.3333, 0.1808], ["C", 0.8333, 0.6667, 0.1808], ["C", 0.8333, 0.1667, 0.1808], ["Si", 1.0, 0.5, 0.2227], ["Si", 0.1667, 0.8333, 0.2227], ["Si", 0.0, 0.0, 0.2227], ["Si", 0.1667, 0.3333, 0.2227], ["Si", 0.3333, 0.6667, 0.2227], ["Si", 0.3333, 0.1667, 0.2227], ["Si", 0.5, 0.5, 0.2227], ["Si", 0.6667, 0.8333, 0.2227], ["Si", 0.5, 1.0, 0.2227], ["Si", 0.6667, 0.3333, 0.2227], ["Si", 0.8333, 0.6667, 0.2227], ["Si", 0.8333, 0.1667, 0.2227], ["C", 0.1667, 0.6667, 0.2367], ["C", 0.3333, 0.0, 0.2367], ["C", 0.1667, 0.1667, 0.2367], ["C", 0.3333, 0.5, 0.2367], ["C", 0.5, 0.8333, 0.2367], ["C", 0.5, 0.3333, 0.2367], ["C", 0.6667, 0.6667, 0.2367], ["C", 0.8333, 0.0, 0.2367], ["C", 0.6667, 0.1667, 0.2367], ["C", 0.8333, 0.5, 0.2367], ["C", 0.0, 0.8333, 0.2367], ["C", 0.0, 0.3333, 0.2367], ["H", 0.1667, 0.6667, 0.2603], ["H", 0.3333, 0.0, 0.2603], ["H", 0.1667, 0.1667, 0.2603], ["H", 0.3333, 0.5, 0.2603], ["H", 0.5, 0.8333, 0.2603], ["H", 0.5, 0.3333, 0.2603], ["H", 0.6667, 0.6667, 0.2603], ["H", 0.8333, 0.0, 0.2603], ["H", 0.6667, 0.1667, 0.2603], ["H", 0.8333, 0.5, 0.2603], ["H", 0.0, 0.8333, 0.2603], ["H", 0.0, 0.3333, 0.2603], ["O", 0.8708, 0.0546, 0.8504], ["O", 0.8405, 0.2991, 0.7386], ["Hf", 0.4112, 0.8172, 0.7958], ["Hf", 0.6571, 0.503, 0.6707], ["O", 0.7831, 0.8725, 0.7577], ["Hf", 0.7916, 0.6612, 0.8469], ["O", 0.152, 0.3122, 0.9612], ["Hf", 0.1791, 0.1303, 0.8015], ["O", 0.9778, 0.3601, 0.8174], ["O", 0.974, 0.6571, 0.8282], ["O", 0.1074, 0.9766, 0.765], ["Hf", 0.0043, 0.7776, 0.7878], ["O", 0.1346, 0.3811, 0.7468], ["O", 0.8261, 0.1435, 0.6434], ["O", 0.6408, 0.7239, 0.8563], ["O", 0.5738, 0.9877, 0.853], ["O", 0.3257, 0.6701, 0.641], ["O", 0.67, 0.3362, 0.7994], ["O", 0.6415, 0.8153, 0.6423], ["Hf", 0.5963, 0.7514, 0.7318], ["O", 0.6036, 0.6237, 0.6969], ["O", 0.4351, 0.233, 0.9079], ["O", 0.7948, 0.4725, 0.9105], ["O", 0.102, 0.2171, 0.8889], ["O", 0.8316, 0.1624, 0.9624], ["Ba", 0.3384, 0.3245, 0.7274], ["O", 0.1506, 0.5021, 0.8593], ["Hf", 0.5032, 0.1506, 0.6697], ["Hf", 0.626, 0.3055, 0.8859], ["Hf", 0.0564, 0.0311, 0.8652], ["O", 0.5069, 0.1843, 0.8511], ["O", 0.3305, 0.1748, 0.9644], ["O", 0.8396, 0.652, 0.6434], ["Ba", 0.3872, 0.5037, 0.8361], ["O", 0.9898, 0.5062, 0.9631], ["O", 0.1009, 0.1042, 0.705], ["O", 0.3048, 0.7657, 0.8369], ["Hf", 0.1578, 0.0157, 0.671], ["Hf", 0.2213, 0.5925, 0.7437], ["O", 0.0844, 0.6017, 0.7115], ["O", 0.1854, 0.3435, 0.6441], ["O", 0.641, 0.477, 0.8627], ["Hf", 0.9571, 0.2987, 0.774], ["O", 0.374, 0.3005, 0.789], ["Hf", 0.6795, 0.9076, 0.873], ["Ba", 0.853, 0.7619, 0.9328], ["O", 0.9767, 0.3257, 0.9115], ["O", 0.5966, 0.8272, 0.8053], ["Hf", 0.0083, 0.1567, 0.9307], ["O", 0.5153, 0.0011, 0.6419], ["Hf", 0.1116, 0.5841, 0.8193], ["Hf", 0.8275, 0.3474, 0.9372], ["Hf", 0.5955, 0.4614, 0.7817], ["O", 0.0091, 0.1413, 0.7821], ["Hf", 0.8063, 0.9583, 0.7984], ["Hf", 0.9912, 0.2957, 0.8629], ["Hf", 0.6643, 0.1842, 0.8237], ["O", 0.5169, 0.8161, 0.694], ["Hf", 0.0182, 0.6616, 0.6717], ["O", 0.1535, 0.8331, 0.6437], ["Ba", 0.194, 0.6579, 0.9191], ["O", 0.988, 0.0065, 0.9636], ["O", 0.1443, 0.2266, 0.8353], ["O", 0.4654, 0.0228, 0.8031], ["O", 0.6735, 0.8485, 0.9643], ["O", 0.0156, 0.8314, 0.694], ["O", 0.5044, 0.5121, 0.6424], ["O", 0.66, 0.4188, 0.745], ["O", 0.7428, 0.6393, 0.8029], ["O", 0.1897, 0.7783, 0.7867], ["O", 0.3335, 0.6519, 0.9615], ["Ba", 0.562, 0.1274, 0.7457], ["O", 0.6778, 0.332, 0.9659], ["O", 0.6506, 0.3346, 0.6419], ["O", 0.3073, 0.9226, 0.8955], ["O", 0.758, 0.1198, 0.7902], ["O", 0.2107, 0.0185, 0.8393], ["O", 0.0119, 0.5242, 0.7708], ["O", 0.8169, 0.0001, 0.9117], ["O", 0.9156, 0.8212, 0.8761], ["O", 0.7969, 0.9355, 0.7043], ["O", 0.8304, 0.5189, 0.6925], ["O", 0.489, 0.9951, 0.9634], ["O", 0.9592, 0.9111, 0.8158], ["Hf", 0.2953, 0.0464, 0.9291], ["Hf", 0.6896, 0.9797, 0.6723], ["O", 0.9124, 0.7099, 0.7479], ["O", 0.3318, 0.1485, 0.642], ["O", 0.1135, 0.0259, 0.9128], ["O", 0.6634, 0.1655, 0.9155], ["O", 0.0058, 0.5102, 0.6434], ["Hf", 0.6328, 0.9784, 0.9368], ["Ba", 0.3868, 0.4396, 0.9268], ["Ba", 0.0167, 0.314, 0.6844], ["O", 0.2722, 0.5858, 0.7924], ["O", 0.7895, 0.2831, 0.8608], ["O", 0.5527, 0.5252, 0.965], ["O", 0.0099, 0.0041, 0.6421], ["O", 0.6489, 0.1228, 0.6927], ["Hf", 0.9621, 0.9226, 0.7279], ["O", 0.5259, 0.3257, 0.6918], ["O", 0.5314, 0.8292, 0.9065], ["O", 0.1729, 0.8542, 0.9599], ["Hf", 0.4374, 0.6343, 0.6703], ["Hf", 0.3655, 0.9674, 0.8533], ["Hf", 0.8722, 0.5038, 0.7355], ["O", 0.4313, 0.7853, 0.7504], ["O", 0.3135, 0.548, 0.7065], ["O", 0.3322, 0.0393, 0.695], ["O", 0.523, 0.5768, 0.7568]]}, "definitions": "The barrier for holes is the channel's valence edge less the insulator's, and that for electrons is the insulator's conduction edge less the channel's. By our own rule, the glass's valence edge passes over one filled level for every 20 anions, which in oxides usually puts it 0.2 to 0.7 eV under the highest, and with nitrogen can put it further. Its conduction edge passes over up to as many empty levels that are spread over fewer than ten atoms.", "run_times": ["r²SCAN and HSE06 on the channel's crystal (8 atoms): 8 s on 16 vCPUs (Intel Xeon).", "melt, quench and vibrations of the glass with PET-MAD, 6 runs (98 atoms): 853 to 956 s each on 4 vCPUs (Intel Xeon).", "r²SCAN relaxation of the glass in the DFT code, 6 runs (98 atoms): 169 to 1,075 s each on 16 vCPUs (AMD EPYC, Intel Xeon).", "levels of the glass in the DFT code, once with HSE06 and twice with dielectric-dependent PBE0, 6 runs (98 atoms): 490 to 875 s each on 16 vCPUs (AMD EPYC, Intel Xeon).", "melt and quench of the insulator on the channel with PET-MAD, 10 runs (278 atoms): 714 to 2,203 s each on 16 vCPUs (AMD EPYC, Intel Xeon).", "r²SCAN relaxation of the stack in the DFT code, 10 runs (374 atoms): 234 to 487 s each on 16 vCPUs (AMD EPYC, Intel Xeon)."]}